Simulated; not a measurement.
{"formula": "NpHCl6", "space_group": "P-1", "property": "effective masses", "method": {"name": "r²SCAN+rVV10 without spin–orbit coupling or phonons, as the bare bands' conductivity masses, averaged over each edge's carriers at 300 K", "program": "The DFT code and BoltzTraP2 26.3.1"}, "notes": ["A carrier's mass is the harmonic mean over directions.", "The distance to the next band is the least at one k-point, among the states within 0.1 eV of the edge.", "The moments are held in their order, which a real crystal may have lost at 300 K. Another order, even of nearly the same energy, can halve or double a heavy mass.", "Values are capped at 50 mₑ. A heavier mass is only rough, and the interpolation's noise can make it far too light.", "In reality an actinide's 5f bands are much changed by spin–orbit coupling and by correlation, which are left out, so the figures for any edge that is made of them are only a rough guide.", "The remaining notes are on the crystal's structure and ground state.", "A partly filled 5f shell has several states in r²SCAN, and a calculation can end in one that is up to 0.1 eV per atom above the lowest, with another gap and another ranking of the magnetic orders.", "The ground state's moments on neptunium are the spins alone, without the orbital moments that spin–orbit coupling brings. The real moments on neptunium, and their order, may be quite different, or they may vanish.", "r²SCAN puts the filled 5f levels of neptunium too high and the empty ones too low, so the real gap may be much wider than r²SCAN's, as it was by 1.5 to 2 eV in our tests of three dioxides.", "With spin–orbit coupling a gap in r²SCAN+rVV10 is usually too narrow, so it needn't be nearer the real one than the gap without.", "r²SCAN+rVV10 can choose the wrong magnetic order, or give one to a crystal that really has none."], "caution": "Some of these results are doubtful; see the notes after them.", "structure": {"cell": {"a": 6.383, "b": 6.273, "c": 6.807, "alpha": 88.87, "beta": 117.25, "gamma": 117.43}, "sites": [["Np", "1a", 0, 0, 0], ["H", "1e", 0.5, 0.5, 0], ["Cl", "2i", 0.1358, 0.8942, 0.749], ["Cl", "2i", 0.1808, 0.7736, 0.2622], ["Cl", "2i", 0.4881, 0.4192, 0.2146]], "relaxed_in": "r²SCAN+rVV10", "starting_structure": "a calculated one from the Alexandria database"}, "values": {"electron_mass_mₑ": 22, "electron_masses_by_direction_mₑ": {"at 8° from [1−11]": 10, "at 14° from [111]": 26, "at 20° from [10−1]": "over 50"}, "electron_density_of_states_mass_mₑ": 12, "effective_density_of_conduction_states_at_300_K_per_cm3": 9.8e+20, "distance_to_the_next_conduction_band_of_its_spin_eV": 0.08, "hole_mass_mₑ": "over 50", "hole_masses_by_direction_mₑ": {"at 17° from [01−1]": "over 50", "at 8° from a": "over 50", "at 21° from the normal to the ac plane": "over 50"}, "hole_density_of_states_mass_mₑ": 18, "effective_density_of_valence_states_at_300_K_per_cm3": 2e+21, "distance_to_the_next_valence_band_of_its_spin_eV": 0.19}, "ground_state": {"method": "r²SCAN+rVV10", "program": "dft", "energy_above_hull_meV_per_atom": 34, "magnetic_order": "antiferromagnetic", "kind_of_order_is_decided_in_this_method": false}, "notes_on_the_results": {"notes": ["Electrons: 10.5 mₑ at 8° from [1−11], 25.7 at 14° from [111] and 2600 at 20° from [10−1], with a harmonic mean of 22.2. Their density-of-states mass, with all bands and valleys, is 11.5 mₑ. At the edge's own wavevector, the next band of its spin lies 0.19 eV higher. Among the states within 0.1 eV of the edge, that vertical distance falls to about 0.08 eV.", "Holes: 74 mₑ at 17° from [01−1], 98 at 8° from a and 200 at 21° from the normal to the ac plane, with a harmonic mean of 100. Their density-of-states mass, with all bands and valleys, is 18.3 mₑ. At the edge's own wavevector, the next band of its spin lies 0.28 eV lower. Among the states within 0.1 eV of the edge, that vertical distance falls to about 0.19 eV.", "HSE06 puts a band edge in another valley, so the masses may differ from these.", "The gap of these bands, 1.29 eV, is well under HSE06's, 2.85, so their edges may be other states than the real ones, or have other shapes.", "The magnetic cell is twice as large as the crystal's primitive cell. That folds the bands, so the next band can be the same one, brought from another wavevector.", "The remaining notes are on the crystal's structure and ground state.", "The crystal's relaxation moved far from the starting structure.", "The magnetic order is undecided, since the lowest states are too close to rank with confidence.", "The gap depends on the order: in r²SCAN+rVV10 and on the same k-points, another state, with a net moment of 2.0 μB per formula unit, has a gap that is 0.08 eV narrower."], "on_the_method": {"known_error": "We have no test on magnets or on bands as narrow as its electrons' and holes', whose masses depend strongly on the functional, and whose real carriers often hop as small polarons."}}, "run_times": {"this_property": ["r²SCAN+rVV10 single point with band energies, 4 runs (16 atoms, 108 k-points, spin-polarised): from 2.0 min (bands at 74 k-points) to 3.1 min (bands at 320 k-points) on 16 vCPUs (Intel Xeon), summing to 10 min.", "BoltzTraP2, band interpolation and Boltzmann transport (16 atoms, 12 bands, 74 irreducible k-points): 4 s on 4 vCPUs (AMD EPYC).", "Together these used 2.8 vCPU-hours."]}}